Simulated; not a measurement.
{"film": "amorphous In–Zn oxide (In:Zn = 1:2)", "defect": "an added water molecule", "series": "Water molecules in amorphous In–Zn oxide (In:Zn = 1:2), from site to site", "method": "Plane-wave PAW DFT in our DFT code, at the one k-point (¼, ¼, ¼) and at the film's own fixed lattice. r²SCAN found the structures, with the middle of a smooth cutoff at 330 eV in the searches and then at 540 eV. HSE06, DD-PBE0 and HISS are single points at those structures, at 510 eV. DD-PBE0 has 1/ε∞ = 0.249 of exact exchange, by the film's calculated ε∞, and HISS is a double range-separated hybrid. An even number of electrons was relaxed without spin, and then tested for a lower magnetic state in r²SCAN, but not in the hybrids. \"HSE06, relaxed\" is no single point, but has each structure converged again in HSE06. At each charge DFT relaxed starting structures about the site. Where a first round of those gave a form of the wanted sort, with an even number of electrons, a learned potential proposed more. The lowest form of that sort was taken, which needn't be the lowest in the cell. Where hops were searched, it then settled, step by step, into any lower minimum that it reaches with its charge kept, either over less than 0.2 eV or, if that minimum is no hop away, by a way no higher than its lowest hop. The film wasn't annealed about it. Only the neutral molecule was searched, whole or split into two hydroxyls. For those, each H in turn was also tried on every O within 6 Å of the chosen one, so they needn't be neighbours. The first starts lay within about 3.5 Å of the chosen O, and were followed wherever they relaxed to. No dispersion correction was added, which would lower a molecule's energy in the film. Its turning and rattling are treated as harmonic vibrations, which is crude in a wide void. A formation energy counts from the free molecule at rest. The edges are from a 2×2×2 mesh through Γ. Electrons that spread over more than a quarter of the atoms are the band's, and give no value. Atoms' charges and spins, lengths and harmonic wavenumbers are r²SCAN's, the last with all but the defect's own atoms held. A free energy adds the ideal gases, those atoms' modes and an O₂'s spin states, less the chosen O's three modes for each O of the film that those atoms include or replace, and no other change in the film's vibrations or edges. To see whether the glass itself had relaxed, each of r²SCAN's forms was undone and relaxed, which can miss a gain. A form one hop away wasn't, and may include one. It's the end of a hop that was recorded, and others may end lower. In, Ga and Zn count as bonded to O, F or N within 2.65, 2.35 and 2.5 Å, and to Cl within 0.35 more. Two anions are bonded within 2.1 Å, or 2.3 with Cl. A metal's count of O leaves out an added O₂. Its bond to O is broken or made if it passes that length by 0.15 Å on both sides. Coordinates are in Å from the middle of the defect's anions, or from the O that has most of a lone hole, as are a form's distances to the chosen site and to other forms. The film's change leaves out any atom that is added or taken out, with its bonds.", "film's_making": "The film is modelled by 7 cubic, periodic and stoichiometric cells of 156 atoms, with no surface and no hydrogen of their own. A learned potential cooled each from a melt, at 10 K/ps from 1,900 to 700 K, at no pressure. 1 more of this film's cells was dropped for beginning to crystallise. r²SCAN relaxed the cells to zero pressure, though a cube keeps a shear stress of about 1 GPa, and aged them: it put a vacancy (neutral, and +2) or a proton at each O, or a hydride beside each metal atom, relaxed, undid that and relaxed again, and kept any form that was over 0.04 eV lower with no O–O or metal–metal bond. A wider search can still find lower ones. A sputtered or ALD film isn't made so, and its structure may differ.", "known_errors": "At 30 sites of ten such defects in three compositions, r²SCAN's search was repeated with up to twice the starts and other random shakes. Of their 55 forms, 51 kept their energy within 0.05 eV. The other four differed by 0.3 to 0.5 eV (20 to 35% of r²SCAN's mean gap), two each way, so a search can miss a lower form. In cells four times as large, relaxed again in r²SCAN at the lower cutoff and with no new search, 55 formation energies moved by 0.13 eV, and 39 levels by 0.12 (root mean squares; both about 9% of that gap). Those of charged added O, of two holes and of two trapped electrons moved by up to 0.5. At the same structures, 16 r²SCAN levels differed in VASP by 0.04 eV, and 47 formation energies by 0.08 (root mean squares; 3 and 6% of that gap).", "lab_check": "No energy or level of this defect in an amorphous film was compared with a measurement, so those and their trends with composition are unchecked. In crystals, the enthalpies of making Zn(OH)₂, GaOOH and In(OH)₃ from their metals' oxides and water vapour were compared with measured ones, at 298 K and with r²SCAN's harmonic modes. HSE06's were 20% off (0.14 eV for each H₂O; a root mean square), within our bar of 0.2 eV, DD-PBE0's 19%, HISS's 18% and r²SCAN's 6%. HSE06's changes between metals were off by 97% of the measured changes (0.2 eV), which misses our bar of 50%, mostly as it binds GaOOH's water too weakly. The other hybrids' were about as far off, and r²SCAN's by 25%.", "cell": {"atoms": "In24 Zn48 O84", "side_Å": 12.44, "film's_density_g/cm³": 6.17}, "site": "cell 7, site 124, an O that was chosen beside its cell's widest void", "cell's_gap_eV": {"r²SCAN": 0.93, "HSE06": 2.03, "DD-PBE0": 2.71, "HISS": 2.93, "HSE06, relaxed": 2.07}, "charges": [{"charge": "0", "starting_structures": "178", "it_is": "two hydroxyls", "its_anions": [{"atom": "O", "its_metals_(and_how_many_O_each_has)": "Zn at 1.95 Å (4 O), In at 2.19 Å (6 O), Zn at 2.29 Å (5 O)", "Bader_charge_e": -1.31}, {"atom": "O", "its_metals_(and_how_many_O_each_has)": "Zn at 1.96 Å (4 O), Zn at 1.98 Å (5 O), Zn at 2.46 Å (5 O)", "Bader_charge_e": -1.26}], "hydrogen": [{"nearest_O_Å": 0.979, "next_O_Å": 1.9, "between_those_O_Å": 2.83, "nearest_O's_metals": "Zn at 1.96 Å (4 O), Zn at 1.98 Å (5 O), Zn at 2.46 Å (5 O)", "other_H_Å": 4.374, "Bader_charge_e": 0.6}, {"nearest_O_Å": 1.028, "next_O_Å": 1.52, "between_those_O_Å": 2.54, "nearest_O's_metals": "Zn at 1.95 Å (4 O), In at 2.19 Å (6 O), Zn at 2.29 Å (5 O)", "other_H_Å": 4.374, "Bader_charge_e": 0.63}], "from_the_chosen_site_Å": 6.51, "film's_change": {"furthest_move": "O by 1.14 Å", "move_over_0.5_Å": "2 O, 1 In and 1 Zn", "bonds_broken": "2 In–O and 4 Zn–O", "bonds_made": "2 In–O and 3 Zn–O"}, "atoms_within_3.5_Å_xyz": "O -1.11 -0.42 0.66; O 1.11 0.42 -0.66; Zn -0.20 1.63 0.22; H -1.41 -0.31 1.64; Zn 0.12 -0.30 -2.19; H 1.82 1.00 -1.01; Zn 1.32 0.15 2.09; Zn -2.49 0.55 -0.32; In -0.83 -2.49 0.02; O 0.36 1.79 2.11; O -1.90 0.24 -2.12; Zn 2.49 -1.57 -0.31; O -0.43 -2.12 -2.06; O 1.20 -2.81 0.35; O 2.92 -0.37 1.21; O -2.07 2.41 0.36; O 0.19 3.11 -1.23", "its_own_atoms'_wavenumbers_cm⁻¹": [3449, 2479, 1291, 1108, 1008, 930, 464, 443, 400, 394, 299, 240], "formation_energy_eV": {"r²SCAN": -0.94, "HSE06": -0.75, "DD-PBE0": -0.77, "HISS": -1.02, "HSE06, relaxed": -0.74}, "to_add_for_a_free_energy_eV": {"against": "0.01 bar of H₂O", "100 °C": 0.86}, "lowest_form_of_the_other_sort": {"it_is": "a whole molecule", "its_anions": [{"atom": "O", "its_metals_(and_how_many_O_each_has)": "Zn at 2.12 Å (4 O), Zn at 2.23 Å (5 O)", "Bader_charge_e": -1.31}], "hydrogen": [{"nearest_O_Å": 1.042, "next_O_Å": 1.45, "between_those_O_Å": 2.48, "nearest_O's_metals": "Zn at 2.12 Å (4 O), Zn at 2.23 Å (5 O)", "other_H_Å": 1.547, "Bader_charge_e": 0.61}, {"nearest_O_Å": 1.013, "next_O_Å": 1.58, "between_those_O_Å": 2.54, "nearest_O's_metals": "Zn at 2.12 Å (4 O), Zn at 2.23 Å (5 O)", "other_H_Å": 1.547, "Bader_charge_e": 0.62}], "from_the_chosen_site_Å": 2.42, "film's_change": {"furthest_move": "O by 0.66 Å", "move_over_0.5_Å": "1 O and 1 Zn", "bonds_broken": "1 Zn–O", "bonds_made": "2 Zn–O"}, "its_own_atoms'_wavenumbers_cm⁻¹": [2809, 2237, 1705, 1136, 1036, 816, 428, 313, 255], "formation_energy_eV": {"r²SCAN": 0.04, "HSE06": 0.37, "DD-PBE0": 0.36, "HISS": 0.3, "HSE06, relaxed": 0.38}, "to_add_for_a_free_energy_eV": {"against": "0.01 bar of H₂O", "100 °C": 0.83}}}], "two_hydroxyls_over_the_whole_molecule_eV": {"r²SCAN": -0.98, "HSE06": -1.12, "DD-PBE0": -1.12, "HISS": -1.32, "HSE06, relaxed": -1.12}, "note_on_the_runs": "A run of rough relaxations has up to four, with the time of all and the steps of the longest.", "run_times": ["rough r²SCAN relaxations of a search, in our DFT code, 49 runs (156 to 159 atoms): 94 to 1,522 s each on 4 vCPUs (AMD EPYC, Intel Xeon).", "relaxations with a learned potential, and not DFT (159 atoms): 6 s on one shared H100.", "r²SCAN relaxation and single point, in our DFT code, 2 runs (159 atoms): 202 to 250 s each on 8 vCPUs (AMD EPYC).", "single points in HSE06, DD-PBE0, HISS, with the search for lower states, in our DFT code, 2 runs (159 atoms): 37 to 49 s each on one H100.", "HSE06 relaxation and single point, in our DFT code, 2 runs (159 atoms): 24 to 28 s each on one H100.", "r²SCAN force constants by finite differences, in our DFT code, 3 runs (156 to 159 atoms): 155 to 679 s each on 8 vCPUs (AMD EPYC).", "the molecule H₂O in each method, with its modes, in our DFT code (3 atoms): 346 s on 8 vCPUs (Intel Xeon).", "rough r²SCAN relaxations of a search, in our DFT code (156 atoms): 7 s on one H200.", "r²SCAN relaxation and single point, in our DFT code (156 atoms): 11 s on one H200.", "single points in HSE06, DD-PBE0, HISS, with the search for lower states, in our DFT code (156 atoms): 33 s on one H200.", "HSE06 relaxation and single point, in our DFT code (156 atoms): 19 s on one H200.", "single points in r²SCAN, HSE06, DD-PBE0, HISS, with the search for lower states, in our DFT code (156 atoms): 95 s on one H200.", "single points in HSE06, with the search for lower states, in our DFT code (156 atoms): 31 s on one H200."]}